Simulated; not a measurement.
{"formula": "Sc2Zn2Ge3", "space_group": "C2/m", "property": "orbital make-up of the electronic states", "method": {"name": "r²SCAN, with Löwdin's projections of the states", "program": "our DFT code", "known_error": "In our tests on 61 crystals, our DFT code and VASP agreed within 0.05 eV on a centre and 1 point on a share nine times in ten, but another choice of orbitals often changes a share by 10 to 60% of itself, and typically moves a centre by 0.1 eV, or by 0.3 for an early metal's d and 0.7 for a metal's p."}, "notes": ["Our DFT code projects the states on free atoms' orbitals, made orthogonal by Löwdin's method, and our own script averages over energy, so counts and shares are approximate.", "A shell's centre is the mean energy of the middle 80% of its filled states, over all its element's atoms, and its marks are the means around their 10% and 90% points. Its count includes its share of the bonds, so a formally empty shell has one too.", "In our tests against measurement (in arXiv:1505.05245 and arXiv:2007.11150), r²SCAN put the d states of Zn and Cd 1.6 to 3.2 eV too high.", "Energies are from the Fermi level, and states are counted down to −17 eV. A shell may have gaps between its marks, so its centre is a mean and needn't be a level. Weight in a distant band can pull a mark far out, and the centre too.", "Densities of states are of both spins, and are converged to about 5%, except beside narrow peaks and in dips. Those at the Fermi level are averaged over about 0.1 eV, so beside a steep edge they take in its tail.", "The rest of the states lies in shells that aren't named, such as most elements' outer s, or in no orbital, as between the atoms. Most metals' empty p shells aren't projected on, so their neighbours' counts and shares take in part of that weight.", "The d shell of Sc is wide enough to take in part of the neighbours' states, so its weight in the filled states and at the Fermi level can be too high."], "structure": {"cell": {"a": 14.635, "b": 4.013, "c": 10.947, "beta": 126.53}, "sites": [["Sc", "4i", 0.0842, 0, 0.4302], ["Sc", "4i", 0.2332, 0, 0.8297], ["Zn", "4i", 0.0927, 0, 0.1668], ["Zn", "4i", 0.4554, 0, 0.1845], ["Ge", "4i", 0.1269, 0, 0.9734], ["Ge", "4i", 0.3218, 0, 0.657], ["Ge", "4i", 0.4088, 0, 0.3729]], "relaxed_in": "r²SCAN", "starting_structure": "a calculated one from the Alexandria database"}, "values": {"filled_shells": {"Sc 3d": {"electrons_per_atom": 1.9, "centre_eV": -1.96, "lower_mark_eV": -6.6, "upper_mark_eV": -0.4}, "Zn 3d": {"electrons_per_atom": 9.9, "centre_eV": -7.47, "lower_mark_eV": -7.9, "upper_mark_eV": -7.1}, "Ge 4s": {"electrons_per_atom": 1.5, "centre_eV": -8.55, "lower_mark_eV": -10.5, "upper_mark_eV": -4.1}, "Ge 4p": {"electrons_per_atom": 3.5, "centre_eV": -2.55, "lower_mark_eV": -6.0, "upper_mark_eV": -0.6}}, "states_at_the_fermi_level_per_eV_per_atom": 0.3, "mean_states_per_eV_per_atom_in_ranges_from_the_fermi_level": {"−1.5 to 0 eV": 0.51, "−0.3 to 0 eV": 0.38, "0 to 0.3 eV": 0.26, "0 to 1.5 eV": 0.32}, "shares_at_the_fermi_level_percent": {"Ge 4p": 48, "Sc 3d": 41, "Ge 4s": 2, "Zn 3d": 1, "the rest": 8}, "states_at_the_fermi_level_per_eV_per_atom_of_its_element": {"Sc 3d": 0.44, "Zn 3d": 0.014, "Ge 4s": 0.013, "Ge 4p": 0.34}}, "ground_state": {"method": "r²SCAN", "program": "our DFT code", "energy_above_hull_meV_per_atom": 29, "magnetic_order": "none"}, "notes_on_the_results": {"notes": ["Within 1.5 eV of the Fermi level the density of states, per eV and atom and averaged over about 0.1 eV, is highest (0.65) at the lower end of that range. Within 1.5 eV of the Fermi level it is lowest (0.092) at +0.60 eV."]}, "run_times": {"this_property": ["Our DFT code, r²SCAN single point with density of states (14 atoms, 10×10×10 k-mesh, 18×18×18 k-mesh for the density of states): 4.0 min on 16 vCPUs (AMD EPYC)."]}}